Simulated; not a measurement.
{"formula": "TaCo2B", "space_group": "P2_1/c", "property": "plasma frequency and Fermi velocity", "method": {"name": "r²SCAN", "program": "The DFT code and BoltzTraP2 26.3.1", "known_error": "In our tests on 28 metals, its plasma frequencies missed the measured ones by 13% in the median and were mostly too high, most of all in the magnets Fe and FeSn, at 1.7 and 2.6 times the measured."}, "notes": ["BoltzTraP2 interpolated the bands from 991 irreducible k-points. The sums over the Fermi surface are at 300 K, without spin–orbit coupling, averaged over magnetic domains. The plasma frequency is Drude's, unscreened. All electrons are taken to have one mean free path λ, which isn't calculated. Correlations that make electrons heavier are left out.", "These are the figures of the magnetic order that is given, and can change much with that order.", "The remaining notes are on the crystal's structure and ground state.", "r²SCAN puts the magnetic metals Cr, Fe and Co too low in energy beside many of their compounds, so one that has been made can seem unstable, most of all where that element is among its competing phases.", "r²SCAN can give a metal moments that are too large, or that the real one lacks, and can choose the wrong order."], "values": {"plasma_frequency_eV": 1.02, "rms_fermi_velocity_1e5_m_per_s": 1.16, "resistivity_times_mean_free_path_1e-16_ohm_m2": 59.6, "lowest_plasma_frequency_eV": 0.94, "highest_plasma_frequency_eV": 1.07, "resistivity_times_mean_free_path_along_best_axis_1e-16_ohm_m2": 54.0, "resistivity_times_mean_free_path_along_worst_axis_1e-16_ohm_m2": 70.1}, "structure": {"cell": {"a": 4.576, "b": 6.387, "c": 6.232, "beta": 110.31}, "sites": [["Ta", "4e", 0.1165, 0.2328, 0.0286], ["Co", "4e", 0.2843, 0.556, 0.8464], ["Co", "4e", 0.3038, 0.5555, 0.3009], ["B", "4e", 0.4505, 0.7247, 0.6145]], "relaxed_in": "r²SCAN", "starting_structure": "a calculated one from the Materials Cloud three-dimensional crystals database, as copied in the data set Massive Atomic Diversity"}, "ground_state": {"method": "r²SCAN", "program": "dft", "energy_above_hull_meV_per_atom": 27, "magnetic_order": "antiferromagnetic"}, "notes_on_the_results": {"notes": ["The plasma frequency is 1.07 eV along b, 1.04 at 22° from a and 0.94 at 22° from the normal to the ab plane, with a root mean square of 1.02.", "The resistivity times λ is 54.0 × 10⁻¹⁶ Ω m² along b, 57.1 at 19° from a and 70.1 at 19° from the normal to the ab plane, with a harmonic mean of 59.6."]}, "run_times": {"this_property": ["r²SCAN single point with band energies, 11 runs (32 atoms, 288 k-points, spin-polarised): from 2.0 min (bands at 122 k-points) to 4.1 min (bands at 248 k-points) on 16 vCPUs (AMD EPYC), summing to 31 min.", "BoltzTraP2, band interpolation and Boltzmann transport, 3 runs (32 atoms, 22 bands): from 5 s (122 irreducible k-points) to 8 s (991 irreducible k-points) on 4 vCPUs (AMD EPYC), summing to 18 s.", "Together these used 8.4 vCPU-hours."]}}